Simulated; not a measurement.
{"defect": "a vacancy of O", "passivant": "H and F", "place": "0.1 Å into the amorphous Al₂O₃ from interface 1, amorphous InGaZn₄O₇ under amorphous Al₂O₃", "stack": "amorphous Al₂O₃ on amorphous InGaZn₄O₇", "series": ["the passivants of one O vacancy (at O255, a vacancy of O) in a stack of amorphous Al₂O₃ on amorphous InGaZn₄O₇, by the passivant"], "model": "The clean cell has 273 atoms and is 11.0 × 11.0 Å in the plane. It repeats 14 Å of amorphous InGaZn₄O₇ and 11 Å of amorphous Al₂O₃, with no vacuum. The periodic stack has 14 Å of amorphous InGaZn₄O₇ and 11 Å of amorphous Al₂O₃, with two abrupt interfaces and no hydrogen. Both glasses were melted and quenched together, with walls to keep their cations from mixing, on the learned potential NEP89, and then annealed on the learned potential PET-MAD, while a restraint kept the layers from polarising along the normal. This one was chosen from 10 that r²SCAN relaxed, by their energies, gaps, built-in fields and odd coordinations. r²SCAN aged it by keeping whichever of 490 local disturbances lowered it, and relaxed its atoms and its period at a fixed area. The disorder of so small a cell leaves a built-in field of about 0.6 V/nm in the amorphous Al₂O₃, in r²SCAN. It is one model of many possible local structures.", "method": "Plane-wave PAW DFT in our DFT code, with waves that fade out about a cutoff of 510 eV and end at 561, the one k-point (¼, ¼, ¼) and 0.01 eV of Gaussian smearing. The meta-GGA r²SCAN and the screened hybrid HSE06 each relaxed all the atoms, at a fixed lattice. The learned potential PET-MAD, which knows no charge, relaxed 88 starts of the bare defect and 60 with the passivant, and proposed their forms. Rough neutral single points, and then the relaxed states' orbitals, suggested which charges could be stable with the Fermi level between about -0.2 and 4.1 eV on HSE06's scale below. No charge past ±4 was tried, nor past ±2 in a cell that differs from the clean one only by an O atom or an added H. r²SCAN relaxed the likeliest forms, and any that were built by rule, with the charge +2, +1 or 0 when bare and +2 or 0 with the passivant. In each charge that the bare defect or the passivated one held, it also relaxed any new form among the lowest two that another learned potential found from those forms and 32 or more distortions. For the bare and the passivated defect that search had two rounds, whose starts and forms are counted together, repeats included. The second had more and other distortions, and handed up to twice as many forms to r²SCAN. HSE06 relaxed the lowest of them, and further starts. Each charge's lowest state was then solved again with a free spin and a search for lower electronic states. A charge counts only if it stays at the defect, and its periodic images are removed by this study's own solution of Komsa and Pasquarello's model for layered dielectrics. The single points are only of the charges that HSE06 holds. So small a cell can't show a shallow level. A layer's band edges are calculated apart, in the same functional on a k-mesh, and lined up by the potential at its inner atoms. They are the bulk material's, and lack a thin layer's confinement, though a monolayer's are those of the lone sheet. A crystal's have r²SCAN's shift from spin–orbit coupling, which nothing else has, and a glass's lie in the tails of its bands. No energy has vibrations or temperature.", "known_errors": "Against 10 measured activation energies of H₂'s reaction with dangling bonds and of the H's loss, with zero-point terms, HSE06 was 0.35 eV off on average (16% of their size). That missed our marks, but beat predicting no change between like cases. The others' mean misses were: HISS 0.36 eV (17%), r²SCAN 0.39 eV (18%). At the Si and Ge of a channel, its barriers counted from H₂ in the gas were on average 0.33 eV too low (21%), and its energies to free an H atom 0.48 eV too high (18%). Some of the measured barriers count from H₂ dissolved in the oxide, which could move that first error by 0.1 eV (6%) either way. Those are all in Si, SiGe, SiC or SiO₂, and no other material's, passivant's or step's energy was checked. r²SCAN's anharmonic X–H stretches were on average 2.6% from 12 measured ones, some of them on free surfaces. That failed our check, as it did no better between like cases than predicting no change. Against 10 measured levels of dangling bonds at Si and SiC under SiO₂, HSE06 was 0.58 eV off on average (28% of the gap). That failed our check, as it did no better between like cases than predicting no change. On Si its +1/0 levels were on average 0.31 eV too low (28%), and its 0/−1 levels 0.13 eV too high (12%). On SiC those of a C adatom over a second-layer C, which may not be the measured centre, were 2.01 eV too high (62%). Against 46 measured levels of main-group defects in bulk crystals, placed in the middle of such stacks' channels, HSE06 gave a value for 43, and was 0.13 eV off on average (7% of the gap). That missed our marks, but beat predicting no change between like cases. Against 24 measured levels of transition metals placed likewise, HSE06 was 0.18 eV off on average (13% of the gap). That passed our check. Against 9 measured levels in insulators, which are less surely assigned, HSE06 gave a value for 7, and was 0.54 eV off on average (8% of the insulator's calculated gap), mostly too low. That missed our marks, but beat predicting no change between like cases. Against 36 measured valence offsets at insulators, HSE06 was 0.73 eV off on average (36% of their size), mostly too low. That missed our marks, but beat predicting no change between like cases. HSE06's isotropic hyperfine couplings were a median of 22% from 9 measured ones. That missed our marks, but beat predicting no change between like cases. A 4×4 k-mesh moved r²SCAN's formation energies of seven defects by up to 0.03 eV (about 1%) in a stack on Si that is 12 Å wide, and a Si vacancy's by 0.18 eV (about 5%) in one of 11 Å. The search for forms had one round unless the method says two, and it can miss a lower one, above all in a glass. After one round, a harder search put some charge over 0.1 eV lower in r²SCAN in 18 of 70 random defects, by 0.55 eV on average (19% of those formation energies) and up to 1.3. After two, a third round did so in 8 of 50 others, by 0.47 eV on average (23% of those formation energies) and up to 1.0. A state with fewer than two unpaired electrons had our DFT code's light search for lower electronic states, and its standard one lowered none of 180 such states. In 139 defects, VASP's r²SCAN levels on the same structures differed by 0.02 eV on average (0.8% of the first layer's HSE06 gap). In 73 cases drawn at random, a wider search from another seed found a passivated form over 0.1 eV lower in r²SCAN for 21, by up to 3.44 eV (74% of its binding energy). In 69 cases, VASP's r²SCAN binding energy on the same structures differed by 0.03 eV on average (0.5%).", "notes": ["In HSE06 the valence band of amorphous Al₂O₃ reaches into the gap of amorphous InGaZn₄O₇, to 0.14 eV, so a level or a Fermi level under that lies in that band.", "Bare: In r²SCAN charge +2 lies 1.45 eV lower, by its relaxation alone, once the defect has moved to a site nearby, which isn't counted here.", "Bare: No vacancy was annealed. An ionic glass can close up around an ionised one, so charge +2 may reach lower forms, which would raise its levels. In two bulk cells of amorphous IGZO, anneals gained 0.5 to 0.9 eV, though much of that may have been the glass's own ageing.", "Bare: The defect may have further levels in its own layer's wider gap, since a charge whose orbital lies in the bands of amorphous InGaZn₄O₇ can't be kept on it here.", "Bare: At a level outside the gap of amorphous InGaZn₄O₇, one of the two charges would in time give its carrier to those bands. It stays at the defect here, since this thin cell's gap is wider or its own atoms hold it.", "With the passivant: Other charges were tried only in r²SCAN, which gave none that HSE06 took up. This cell can't show a shallow level.", "With the passivant: The defect may have further levels in its own layer's wider gap, since a charge whose orbital lies in the bands of amorphous InGaZn₄O₇ can't be kept on it here.", "With the passivant: In charge +2 it lies 1.2 Å into the amorphous Al₂O₃ from interface 1, amorphous InGaZn₄O₇ under amorphous Al₂O₃.", "Bare: In a separate study of the same states, a cell of twice the area moved HSE06's level +2/+1 by +0.25 eV (10% of the gap) and +1/0 by -0.27 eV (11% of the gap). So the levels aren't converged to better than that."], "conventions": "Edges, levels and orbitals count from each functional's own valence edge of amorphous InGaZn₄O₇, where that layer comes nearest to the bare defect. A built-in field makes that edge vary with depth, which moves any energy that changes the charge. A binding energy is what it takes to remove the passivant, and a reaction energy is negative where passivation gives energy off. An energy at an edge or at mid-gap has the Fermi level there in amorphous InGaZn₄O₇, and each defect in its lowest held charge. Atoms keep their numbers in the clean stack, added ones follow those, and z runs across the layers. Each near atom is at its periodic image nearest the defect, so a bond may cross the cell's edge. An IAO charge is an atom's charge in our DFT code's intrinsic atomic orbitals.", "band_edges_eV": {"HSE06": {"amorphous InGaZn₄O₇": {"valence": 0.0, "conduction": 2.47}, "amorphous Al₂O₃": {"valence": 0.14, "conduction": 5.58}}, "HISS": {"amorphous InGaZn₄O₇": {"valence": 0.0, "conduction": 3.4}, "amorphous Al₂O₃": {"valence": 0.06, "conduction": 6.56}}, "TASK": {"amorphous InGaZn₄O₇": {"valence": 0.0, "conduction": 2.25}, "amorphous Al₂O₃": {"valence": 0.01, "conduction": 6.13}}, "r²SCAN": {"amorphous InGaZn₄O₇": {"valence": 0.0, "conduction": 1.32}, "amorphous Al₂O₃": {"valence": 0.09, "conduction": 4.47}}}, "binding_energy_eV": {"against a free H atom and a free F atom": {"with both in charge +2": {"HSE06": 8.46, "HISS": 8.91, "r²SCAN": 8.78}, "at the valence edge": {"HSE06": 8.46, "HISS": 8.91, "r²SCAN": 8.78}, "at mid-gap": {"HSE06": 8.46, "HISS": 8.91, "r²SCAN": 8.78}, "at the conduction edge": {"HSE06": 8.46, "HISS": 8.74, "r²SCAN": 8.78}}}, "reaction_energy_at_mid-gap_eV": {"exchanging atoms with H₂ molecules and F₂ molecules": {"HSE06": -5.42, "HISS": -6.0, "r²SCAN": -5.59}, "from HF": {"HSE06": -2.52, "HISS": -2.96, "r²SCAN": -2.77}}, "effect on the gap of amorphous InGaZn₄O₇": {"bare, it has the charge +2 across the gap, as a fixed charge or an ionised donor; with the passivant, it has the charge +2 across the gap, as a fixed charge or an ionised donor": ["HSE06", "r²SCAN"], "bare, it has a deep level in the gap; with the passivant, it has the charge +2 across the gap, as a fixed charge or an ionised donor": ["HISS"]}, "lowest_held_charges_as_the_Fermi_level_rises_through_that_gap": {"bare": {"HSE06": ["+2"], "HISS": ["+2", "0"], "TASK": ["+2", "0"], "r²SCAN": ["+2"]}, "passivated": {"HSE06": ["+2"], "HISS": ["+2"], "r²SCAN": ["+2"]}}, "charge_transition_levels_eV": {"bare": {"+2/0": {"HSE06": 2.76, "HISS": 3.31, "TASK": 2.05, "r²SCAN": 1.81}}, "passivated": "No deep level was found."}, "agreement_of_the_functionals": {"spread_of_the_binding_energy_at_mid-gap": "0.45 eV, or 5% of HSE06's binding energy", "all_give_the_reaction_with_the_elements_one_sign": true, "all_give_one_effect_on_the_gap": false}, "bare_at_mid-gap_in_HSE06": [{"charge": "+2", "net_spin_moment_mu_B": 0, "atoms": [{"atom": "Al146", "bonds_angstrom": {"O269": 1.797, "O245": 1.83, "O78": 1.955, "O101": 1.968, "O104": 1.983}, "iao_charge": 1.24, "iao_charge_in_the_clean_stack": 1.25}, {"atom": "Al144", "bonds_angstrom": {"O216": 1.712, "O273": 1.721, "O222": 1.74, "O228": 1.773}, "bond_angles_degrees": [90.2, 93.4, 102.6, 119.8, 122.2, 126.5], "iao_charge": 1.26, "iao_charge_in_the_clean_stack": 1.2}, {"atom": "Zn34", "bonds_angstrom": {"O203": 1.894, "O215": 1.976, "O143": 2.099, "O248": 2.205}, "bond_angles_degrees": [81.2, 82.0, 83.4, 92.7, 120.0, 140.9], "iao_charge": 1.52, "iao_charge_in_the_clean_stack": 1.54}, {"atom": "Zn24", "bonds_angstrom": {"O203": 1.902, "O247": 1.947, "O104": 2.051, "O273": 2.084, "O237": 2.195}, "iao_charge": 1.54, "iao_charge_in_the_clean_stack": 1.56}, {"atom": "Ga9", "bonds_angstrom": {"O258": 1.775, "O247": 1.791, "O77": 1.848, "O237": 1.904}, "bond_angles_degrees": [94.0, 103.3, 110.3, 114.2, 116.8, 118.6], "iao_charge": 1.08, "iao_charge_in_the_clean_stack": 1.06}, {"atom": "O104", "bonds_angstrom": {"Al186": 1.855, "Al146": 1.983, "Zn38": 2.027, "Zn24": 2.051}, "bond_angles_degrees": [93.8, 96.5, 97.7, 102.0, 119.9, 137.9], "iao_charge": -1.07, "iao_charge_in_the_clean_stack": -1.06}, {"atom": "In15", "bonds_angstrom": {"O197": 2.065, "O237": 2.066, "O121": 2.094, "O202": 2.095}, "bond_angles_degrees": [85.9, 89.1, 106.0, 113.7, 118.2, 126.6], "iao_charge": 1.2, "iao_charge_in_the_clean_stack": 1.19}, {"atom": "O143", "bonds_angstrom": {"Ga5": 1.87, "Zn53": 1.995, "Zn34": 2.099}, "bond_angles_degrees": [86.8, 109.8, 119.0], "iao_charge": -1.06, "iao_charge_in_the_clean_stack": -1.0}], "distances_across_the_defect_angstrom": {"Zn34–Zn24": 3.0, "Al144–Zn34": 3.1, "Al144–Zn24": 3.41, "Al146–Zn24": 3.49, "Al146–Al144": 3.88, "Al146–Zn34": 4.02}, "new_bonds_angstrom": {"Zn34–O143": 2.1, "O87–Al192": 1.99, "O101–Al186": 1.86, "O104–Al146": 1.98, "Al179–O230": 1.93}, "broken_bonds_angstrom": {"Ga9–O104": 3.36, "In15–O143": 2.53, "Zn34–O222": 2.64, "O101–Al144": 2.99, "Al181–O230": 3.17}, "largest_move_of_a_host_atom_angstrom": {"within 5 Å": 1.24, "beyond": 0.52}, "included_correction_for_periodic_images_eV": 0.26}], "passivated_in_HSE06": [{"charge": "+2", "net_spin_moment_mu_B": 0, "atoms": [{"atom": "H274", "bonds_angstrom": {"O101": 0.973}, "iao_charge": 0.4}, {"atom": "F275", "bonds_angstrom": {"Al146": 1.741, "Zn34": 2.098}, "bond_angles_degrees": [152.9], "iao_charge": -0.6}, {"atom": "Al146", "bonds_angstrom": {"F275": 1.741, "O245": 1.747, "O269": 1.757, "O78": 1.816}, "bond_angles_degrees": [94.6, 104.4, 107.4, 111.6, 113.5, 125.5], "iao_charge": 1.33, "iao_charge_in_the_clean_stack": 1.25}, {"atom": "Al144", "bonds_angstrom": {"O216": 1.72, "O273": 1.73, "O222": 1.757, "O228": 1.791}, "bond_angles_degrees": [89.0, 90.0, 107.6, 114.1, 118.2, 137.0], "iao_charge": 1.29, "iao_charge_in_the_clean_stack": 1.2}, {"atom": "Zn34", "bonds_angstrom": {"O203": 1.91, "O215": 2.018, "F275": 2.098, "O143": 2.13}, "bond_angles_degrees": [90.6, 92.6, 96.4, 113.0, 119.6, 134.6], "iao_charge": 1.54, "iao_charge_in_the_clean_stack": 1.54}, {"atom": "Zn24", "bonds_angstrom": {"O203": 1.907, "O247": 1.954, "O104": 2.01, "O273": 2.072}, "bond_angles_degrees": [81.1, 90.2, 90.8, 105.9, 110.7, 158.4], "iao_charge": 1.55, "iao_charge_in_the_clean_stack": 1.56}, {"atom": "Ga3", "bonds_angstrom": {"O259": 1.825, "O102": 1.848, "O88": 1.874, "O140": 1.914}, "bond_angles_degrees": [85.8, 95.3, 102.9, 114.0, 116.0, 136.4], "iao_charge": 0.96, "iao_charge_in_the_clean_stack": 0.97}, {"atom": "O77", "bonds_angstrom": {"Ga4": 1.848, "Ga9": 1.863, "Zn38": 2.159}, "bond_angles_degrees": [101.1, 110.6, 129.7], "iao_charge": -0.87, "iao_charge_in_the_clean_stack": -0.79}], "distances_across_the_defect_angstrom": {"Zn34–Zn24": 2.95, "Al144–Zn34": 3.1, "Al144–Zn24": 3.32, "Al146–Zn34": 3.73, "Al146–Zn24": 3.74, "Al146–Al144": 4.02}, "new_bonds_angstrom": {"Zn34–O143": 2.13, "Zn34–F275": 2.1, "Zn38–O77": 2.16, "O87–Al192": 1.94, "O101–Al186": 1.87, "O101–H274": 0.97, "Al146–F275": 1.74, "Al176–O236": 2.28, "Al179–O230": 1.97}, "broken_bonds_angstrom": {"Ga3–O77": 2.49, "Ga9–O104": 2.82, "Zn34–O222": 2.61, "Zn38–O269": 3.02, "Zn56–O121": 2.51, "O101–Al144": 2.8, "O101–Al146": 3.21, "O101–Al149": 2.67, "Al181–O230": 3.04}, "largest_move_of_a_host_atom_angstrom": {"within 5 Å": 1.01, "beyond": 0.4}, "included_correction_for_periodic_images_eV": 0.25, "near_atoms_angstrom": {"F275": [0.52, -0.21, -1.28], "O101": [-1.1, 0.72, 1.39], "Al144": [1.12, -0.97, 1.34], "O273": [-0.36, -1.78, 0.93], "Al146": [-0.3, 1.27, -1.68], "O228": [2.0, 0.5, 0.82], "Al186": [-2.04, -0.82, 0.91], "O104": [-2.16, -0.95, -0.83], "H274": [-1.03, 0.81, 2.35], "Zn24": [-0.76, -2.39, -1.01], "O269": [-1.78, 1.85, -0.92], "Al149": [1.33, 1.44, 2.24], "Zn34": [2.04, -1.63, -1.54], "O216": [0.94, -0.31, 2.92], "O245": [0.83, 2.58, -1.47], "Al192": [-2.48, 1.83, 0.71], "O222": [2.57, -1.91, 1.0], "O203": [0.98, -3.16, -1.13], "O78": [-0.58, 0.82, -3.42], "O261": [-3.51, 0.39, 1.03], "O262": [0.14, 2.14, 3.35], "O215": [3.86, -0.97, -0.96], "Zn38": [-3.83, -0.31, -1.45], "O234": [-1.97, 3.22, 1.79], "O143": [1.59, -1.76, -3.62], "O247": [-2.13, -3.77, -0.86], "O207": [-1.14, 0.31, 4.79], "Ga9": [-3.05, -3.21, -2.27], "O102": [-3.64, -0.12, -3.45], "O77": [-4.62, -2.22, -2.06], "Ga4": [4.85, -2.63, -1.11], "O259": [4.46, -1.19, -3.86], "Ga3": [-4.79, -1.26, -4.35], "O88": [-4.44, -0.54, -6.05], "O140": [-4.65, -2.97, -5.2]}}], "hydrogen's_vibrations_in_r²SCAN": {"charge": "+2", "stretches_with_only_that_bond's_atoms_moving_per_cm": [{"bond": "O101–H274", "length_angstrom": 0.976, "with_H": {"harmonic": 3548, "anharmonic_fundamental": 3342}, "with_D": {"harmonic": 2583, "anharmonic_fundamental": 2473}}]}, "higher_forms_with_the_passivant": {"charge +2": {"r²SCAN": [{"eV_higher": 0.2, "net_spin_moment_mu_B": 0, "new_bonds_angstrom": {"Zn24–O104": 1.99, "Zn34–O143": 2.12, "Zn34–F275": 2.12, "Zn38–O77": 2.2, "O87–Al192": 1.98, "O101–Al186": 1.9, "O101–H274": 0.98, "Al146–F275": 1.75, "Al176–O236": 2.28}, "broken_bonds_angstrom": {"Ga3–O77": 2.38, "Ga9–O104": 2.79, "Zn34–O222": 2.64, "Zn38–O269": 3.02, "O101–Al144": 2.73, "O101–Al146": 3.28, "O101–Al149": 2.73}}, {"eV_higher": 0.32, "net_spin_moment_mu_B": 0, "new_bonds_angstrom": {"Zn34–O143": 2.21, "Zn34–F275": 2.04, "Zn38–O77": 2.23, "O87–Al192": 2.03, "O101–Al186": 1.93, "Al144–F275": 2.14, "Al146–F275": 1.85, "Al176–O236": 2.08, "Al179–O230": 1.96, "O216–H274": 0.98}, "broken_bonds_angstrom": {"Ga3–O77": 2.36, "Ga9–O104": 2.87, "Zn34–O222": 2.48, "Zn38–O269": 2.78, "O101–Al149": 2.84, "Al149–O216": 2.45, "Al181–O230": 3.13}}, {"eV_higher": 0.45, "net_spin_moment_mu_B": 0, "new_bonds_angstrom": {"Zn24–O104": 2.01, "Zn34–O143": 2.1, "Zn34–F275": 2.1, "Zn38–O77": 2.19, "O87–Al192": 2.0, "O101–Al186": 1.89, "O101–H274": 0.97, "Al146–F275": 1.75, "Al176–O236": 2.11, "Al179–O230": 1.93}, "broken_bonds_angstrom": {"Ga3–O77": 2.41, "Ga9–O104": 2.82, "Zn34–O222": 2.85, "Zn38–O269": 2.96, "Zn56–O121": 2.5, "O101–Al144": 2.95, "O101–Al146": 3.07, "Al149–O257": 2.75, "Al181–O230": 3.01}}, {"eV_higher": 0.59, "net_spin_moment_mu_B": 0, "new_bonds_angstrom": {"Zn34–O143": 2.18, "Zn34–F275": 2.02, "Zn38–O77": 2.22, "O87–Al192": 1.99, "O101–Al186": 1.89, "O104–Al146": 2.27, "Al146–F275": 1.83, "Al179–O230": 1.96, "O262–H274": 0.98}, "broken_bonds_angstrom": {"Ga3–O77": 2.43, "Ga9–O104": 3.03, "Zn34–O222": 2.51, "Zn38–O269": 2.7, "O101–Al144": 2.59, "O101–Al149": 2.58, "Al181–O230": 3.12}}, {"eV_higher": 0.8, "net_spin_moment_mu_B": 0, "new_bonds_angstrom": {"Zn34–F275": 2.01, "O87–Al192": 2.08, "O96–Al146": 1.85, "O101–Al186": 1.97, "O101–H274": 0.98, "Al144–F275": 1.9}, "broken_bonds_angstrom": {"Ga9–O104": 2.74, "Zn38–O269": 2.93, "Zn48–O96": 2.59, "O101–Al144": 2.42, "O101–Al146": 3.71, "O101–Al149": 2.77}}, {"eV_higher": 0.87, "net_spin_moment_mu_B": 0, "new_bonds_angstrom": {"Zn34–F275": 2.12, "Al144–F275": 2.12, "Al146–F275": 1.86, "O262–H274": 0.98}, "broken_bonds_angstrom": {"Ga9–O104": 2.81}}]}}, "charges_tried_and_not_held_with_the_passivant": {"r²SCAN": {"0": "an electron lay in the stack's own empty states, wholly or in part"}}, "run_times": ["r²SCAN relaxation in our DFT code, 47 runs (272 to 274 atoms): 41 to 596 s each on 16 vCPUs (AMD EPYC, Intel Xeon).", "search of the defect's forms with the learned potential PET-MAD, 4 runs (272 to 274 atoms): 197 to 840 s each on 16 vCPUs (AMD EPYC).", "r²SCAN single point with a search for lower states in our DFT code, 8 runs (272 to 274 atoms): 120 to 245 s each on 16 vCPUs (AMD EPYC, Intel Xeon).", "r²SCAN rough single points on the proposed forms in our DFT code, 12 runs (272 to 274 atoms): 30 to 159 s each on 16 vCPUs (AMD EPYC, Intel Xeon).", "relaxations with a learned potential, and not DFT, 8 runs (272 to 274 atoms): 8 to 36 s each on one shared H100.", "HSE06 relaxation in our DFT code, 2 runs (272 to 273 atoms): 336 to 400 s each on 16 vCPUs (AMD EPYC).", "HSE06 single point with a search for lower states in our DFT code (273 atoms): 607 s on 32 vCPUs (AMD EPYC).", "HSE06 relaxation in our DFT code, 4 runs (272 to 274 atoms): 17 to 19 s each on one H200.", "HSE06 relaxation in our DFT code (272 atoms): 558 s on 32 vCPUs (AMD EPYC).", "HSE06 single point with a search for lower states in our DFT code, 4 runs (272 to 274 atoms): 35 to 43 s each on one H200.", "HISS single point with a search for lower states in our DFT code, 2 runs (272 atoms): 64 to 70 s each on one H100.", "HISS single point with a search for lower states in our DFT code (273 atoms): 625 s on 32 vCPUs (AMD EPYC).", "HISS single point with a search for lower states in our DFT code, 2 runs (272 to 274 atoms): 55 to 59 s each on one H200.", "TASK single point with a search for lower states in our DFT code, 4 runs (272 to 273 atoms): 135 to 348 s each on 16 vCPUs (AMD EPYC).", "r²SCAN displacements of hydrogen in our DFT code (274 atoms): 505 s on 16 vCPUs (Intel Xeon)."]}